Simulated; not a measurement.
{"title": "On amorphous Al₂O₃ with 7.2 F per nm², one Al atom takes 2 C₂H₅ in exchange for the surface's halide", "sort": "ligand exchange", "process": "A model of a step in thermal atomic layer etching. Materials and reagents are varied systematically, so this pair needn't be a known or workable etch.", "surface": "amorphous Al₂O₃ with 7.2 F per nm². The reacting atom is one of the top Al atoms, chosen for its bonds to F. It starts with 2 O and 2 F as neighbours, of which 1 F is terminal.", "notation": "Each energy is that of its equation's right side less the left, so it's negative where energy is released. What isn't in square brackets is a gas.", "series": [{"series": "On fluorides and fluorinated surfaces, a metal atom takes 2 C₂H₅ in exchange for the surface's halide", "what_changes": "the surface", "here": "amorphous Al₂O₃ with 7.2 F per nm²"}, {"series": "On surfaces of Al₂O₃ that end in a halide, a metal atom takes 2 C₂H₅ in exchange for the surface's halide", "what_changes": "the face or the site", "here": "amorphous Al₂O₃ with 7.2 F per nm²"}, {"series": "On amorphous Al₂O₃ with 7.2 F per nm², one Al atom takes 2 of an anionic ligand in exchange for the surface's halide", "what_changes": "the ligand", "here": "C₂H₅"}, {"series": "On amorphous Al₂O₃ with 7.2 F per nm², one Al atom takes one C₂H₅ after another", "what_changes": "their number", "here": 2}], "method": {"slab": "The slab was cut from a glass that the learned potential PET-MAD-S 1.6 quenched from the melt, and that r²SCAN+rVV10 relaxed to zero stress. Its lower part is held, and carries three split water molecules. That potential placed the water, and annealed the slab, and r²SCAN+rVV10 then chose among several forms. The top's F atoms took the places of the hydroxyls from four split water molecules. A search with that potential then led to a lower form of its top, which DFT confirmed and relaxed. For this record DFT relaxed all but the 52 held atoms of the slab's 103 (Al₃₆H₆O₅₃F₈), in a periodic cell of 10.36 by 10.70 Å at 90° (1.11 nm²) that is 30 Å high.", "dft": "Plane-wave PAW DFT in our DFT code, with a cutoff of 570 eV (around which the plane waves fade out), the Γ point alone, Gaussian smearing of 0.02 eV and a dipole correction. Each gas is one molecule in a box, at the same cutoff. Structures were converged on r²SCAN+rVV10's own forces, to 0.03 eV/Å unless a doubt says otherwise, by our optimiser, in which a learned potential only chooses the next point. Each energy is then a single point with a search for lower electronic states, magnetic ones included. The values in HSE06-D3(BJ), rev-vdW-DF2, RPBE and ωB97M-V are such single points on r²SCAN+rVV10's structures, and not those methods' own minima or saddles. RPBE has no dispersion term, so can put a state that dispersion binds, as it does a large adsorbed molecule, far too high.", "search": "Each changed surface was searched with the potential PET-MAD-S 1.6, learned from r²SCAN without spin, with D3(BJ) added, in 144 to 576 relaxations from random starts, short hot dynamics, ligands placed anew and hops of anions. Only forms in which every ligand is whole and bonded to the reacting atom, and no other metal atom has moved by over 1.6 Å, were counted. Those counts include a deeper search, from new starts and with more moves of anions, for the surface with 2 C₂H₅ on its Al atom and 2 F fewer and the surface without its Al atom and 3 F. More starts were then made from these states' forms and their relatives' (with other ligands, or more or fewer, on this slab or a like one), and most were first relaxed and ranked with a second learned potential. Such a start led DFT to the given form of [the surface with 1 C₂H₅ on its Al atom and 1 F fewer] and [the surface with 2 C₂H₅ on its Al atom and 2 F fewer]. This record's counts and times leave out that ranking, and the starts that weren't kept. Molecules' shapes and spins were searched with the learned potential OrbMol-v2. DFT relaxed the lowest one or few of each, and its own lowest is given. A lower form may exist."}, "known_errors": ["This sort missed our check against the temperatures at which chlorosilanes and TiCl₄ begin to etch fluoride powders, which tests only an order. Over 17 cases, the energy of an atom's whole removal from one flat face in r²SCAN+rVV10 put 28 of 38 like pairs (74%) in the measured order, where the mark was 75% and chance gives 50%. Those cases rest on seven slabs, and no other ligand or sort of surface was tested.", "A search with twice the effort and another seed led DFT to a form of one of the changed surfaces over 0.1 eV lower in 11 of 46 repeated cases (by up to 1.33 eV). Those repeats were made without any deeper search. On halides, slabs with 1.5 to 2.1 times the atoms changed 12 cases' energies by 0.076 eV on average (2.1% of their mean size), and by at most 0.22. VASP, on the same structures and where it found the same total moments, changed 26 cases' energies by 0.035 eV on average (1.3% of their mean size), and by at most 0.18. A finer k-mesh changed 24 cases' energies by 0.007 eV on average (0.2% of their mean size), and by at most 0.08.", "With two or more ligands on the atom, one search alone can miss a far lower form. ", "Molecules and crystals passed our check of the changes between like cases, against measured or tabulated enthalpies, which include the vibrations that these energies lack. r²SCAN+rVV10's mean errors, with their shares of the enthalpies' mean size, were 0.17 eV (5%) for 19 sublimations of halides, 0.10 eV (9%) for 13 gaseous dimers and adducts, 0.31 eV (33%) for 9 gas reactions that each exchange two to four F for Cl (half of it from InF₃ alone) and 0.33 eV (35%) for 4 reactions that form gaseous acetylacetonates. In the first two groups its values mostly lie above the enthalpies. On r²SCAN+rVV10's structures the four shares were 4, 8, 50 and 52% in HSE06-D3(BJ); 11, 10, 39 and 46% in rev-vdW-DF2; 43, 42, 41 and 53% in RPBE; 4, 5, 35 and 24% in ωB97M-V.", "Energies are electronic ones, extrapolated to no smearing, with no zero-point, thermal or entropy terms and no spin–orbit coupling. They hold for this slab and coverage, and the slab's size wasn't varied for this case.", "These are differences between minima. No barrier was calculated, nor any decomposition of the ligands, and each gas is the one written molecule, though some would condense or form larger ones."], "doubts": ["This is one patch of 1.1 nm² of one glass, whose sites differ from each other and from other patches'."], "values": [{"quantity": "energy to take up the last ligand from its acid", "definition": "[the surface with 1 C₂H₅ on its Al atom and 1 F fewer] + C₂H₆ → [the surface with 2 C₂H₅ on its Al atom and 2 F fewer] + HF", "eV": {"r²SCAN+rVV10": 2.57, "HSE06-D3(BJ)": 2.38, "rev-vdW-DF2": 2.53, "RPBE": 2.76, "ωB97M-V": 2.5}, "agreement": "The 4 methods with dispersion agree on the sign, and span 0.19 eV, or 7% of r²SCAN+rVV10's value. RPBE, without dispersion, has the same sign as r²SCAN+rVV10."}, {"quantity": "energy for the atom to leave with its ligands", "definition": "[the surface with 2 C₂H₅ on its Al atom and 2 F fewer] → [the surface without its Al atom and 3 F] + AlF(C₂H₅)₂", "eV": {"r²SCAN+rVV10": 2.9, "HSE06-D3(BJ)": 2.87, "rev-vdW-DF2": 2.47, "RPBE": 1.24, "ωB97M-V": 2.89}, "agreement": "The 4 methods with dispersion agree on the sign, and span 0.43 eV, or 15% of r²SCAN+rVV10's value. RPBE, without dispersion, has the same sign as r²SCAN+rVV10."}, {"quantity": "energy for the atom to leave as its plain halide", "definition": "[the starting surface] → [the surface without its Al atom and 3 F] + AlF₃", "eV": {"r²SCAN+rVV10": 3.32, "HSE06-D3(BJ)": 3.21, "rev-vdW-DF2": 2.76, "RPBE": 1.75, "ωB97M-V": 3.16}, "agreement": "The 4 methods with dispersion agree on the sign, and span 0.56 eV, or 17% of r²SCAN+rVV10's value. RPBE, without dispersion, has the same sign as r²SCAN+rVV10."}, {"quantity": "energy of the whole removal from this site", "definition": "[the starting surface] + 2 C₂H₆ → [the surface without its Al atom and 3 F] + AlF(C₂H₅)₂ + 2 HF", "eV": {"r²SCAN+rVV10": 7.33, "HSE06-D3(BJ)": 6.96, "rev-vdW-DF2": 6.57, "RPBE": 5.55, "ωB97M-V": 7.04}, "agreement": "The 4 methods with dispersion agree on the sign, and span 0.76 eV, or 10% of r²SCAN+rVV10's value. RPBE, without dispersion, has the same sign as r²SCAN+rVV10."}, {"quantity": "dimerisation energy of the product", "definition": "2 AlF(C₂H₅)₂ → (AlF(C₂H₅)₂)₂", "eV": {"r²SCAN+rVV10": -2.04, "HSE06-D3(BJ)": -1.92, "rev-vdW-DF2": -1.75, "RPBE": -1.28, "ωB97M-V": -1.96}, "agreement": "The 4 methods with dispersion agree on the sign, and span 0.29 eV, or 14% of r²SCAN+rVV10's value. RPBE, without dispersion, has the same sign as r²SCAN+rVV10."}, {"quantity": "energy to take up the last ligand from another reagent", "definition": "[the surface with 1 C₂H₅ on its Al atom and 1 F fewer] + Zn(C₂H₅)₂ → [the surface with 2 C₂H₅ on its Al atom and 2 F fewer] + ZnF(C₂H₅)", "eV": {"r²SCAN+rVV10": 1.25, "HSE06-D3(BJ)": 1.16, "rev-vdW-DF2": 1.26, "RPBE": 1.48, "ωB97M-V": 1.24}, "agreement": "The 4 methods with dispersion agree on the sign, and span 0.10 eV, or 8% of r²SCAN+rVV10's value. RPBE, without dispersion, has the same sign as r²SCAN+rVV10."}, {"quantity": "energy of the whole removal from this site by that reagent", "definition": "[the starting surface] + 2 Zn(C₂H₅)₂ → [the surface without its Al atom and 3 F] + AlF(C₂H₅)₂ + 2 ZnF(C₂H₅)", "eV": {"r²SCAN+rVV10": 4.69, "HSE06-D3(BJ)": 4.52, "rev-vdW-DF2": 4.04, "RPBE": 2.98, "ωB97M-V": 4.51}, "agreement": "The 4 methods with dispersion agree on the sign, and span 0.65 eV, or 14% of r²SCAN+rVV10's value. RPBE, without dispersion, has the same sign as r²SCAN+rVV10."}], "notes": ["With 1 C₂H₅, the Al atom has moved 2.9 Å from its site.", "In the search for the surface with 2 C₂H₅ on its Al atom and 2 F fewer, the learned potential met a form 0.26 eV below the given one, in which a ligand was no longer bonded to the reacting atom, and which DFT didn't calculate. That form was passed over, so the state may be metastable.", "With 2 C₂H₅, the Al atom has moved 2.7 Å from its site."], "states": {"about": "All of these are r²SCAN+rVV10's, unless a key names another method. An atom's number is its place in the cell, and a bonded neighbour is any atom within about 1.3 times the sum of the covalent radii. A slab's gap and edges are those of the whole thin slab at its k-points, surface states and underside included, so they aren't the material's own. Where a molecule has no bound empty level, its LUMO is a state of its box. The dipole is the whole cell's, and is positive where its positive end is on top. Numbers differ from state to state. Positions are those of the reacting atom, its ligands and their bonded neighbours, or of the atoms around a vacancy, with the vacuum along +z.", "each": [{"state": "the starting surface", "formula": "Al₃₆H₆O₅₃F₈", "bonded_neighbours_Å": {"Al84": "F101 1.64, F100 1.75, O86 1.78, O87 1.80"}, "bonds_that_tie_it_to_the_surface_Å": {"Al84": [1.75, 1.78, 1.8]}, "bader_charges_e": {"Al84": 2.6}, "gap_eV": {"r²SCAN+rVV10": 4.63, "HSE06-D3(BJ)": 5.66}, "band_edges_from_the_vacuum_eV": {"r²SCAN+rVV10": {"highest_filled": -8.27, "lowest_empty": -3.63}, "HSE06-D3(BJ)": {"highest_filled": -9.13, "lowest_empty": -3.47}}, "dipole_e_Å": -1.2, "positions_Å": "Al84 7.92 0.13 15.73; O86 7.71 1.89 15.75; O87 6.61 -0.63 14.77; F100 9.49 0.29 14.96; F101 8.12 -0.68 17.14"}, {"state": "the surface with 1 C₂H₅ on its Al atom and 1 F fewer", "formula": "Al₃₆C₂H₁₁O₅₃F₇", "other_starts_relaxed_by_dft_lie_higher_by_eV": [0.11, 0.12, 0.15, 0.23], "bonded_neighbours_Å": {"Al84": "F102 1.77, O87 1.80, O78 1.85, C103 1.92"}, "bonds_that_tie_it_to_the_surface_Å": {"Al84": [1.77, 1.8, 1.85]}, "ligands'_bonds_to_metal_atoms_Å": ["C₂H₅: C103–Al84 1.92"], "rise_from_its_starting_place_Å": 0.43, "bader_charges_e": {"Al84": 2.5, "C103": -0.75, "sum over the ligands": -0.71}, "gap_eV": {"r²SCAN+rVV10": 3.95, "HSE06-D3(BJ)": 4.81}, "dipole_e_Å": -1.14}, {"state": "the surface with 2 C₂H₅ on its Al atom and 2 F fewer", "formula": "Al₃₆C₄H₁₆O₅₃F₆", "other_starts_relaxed_by_dft_lie_higher_by_eV": [0.03, 0.15, 0.18, 0.42], "bonded_neighbours_Å": {"Al84": "F101 1.85, O87 1.86, C109 1.96, C102 1.96"}, "bonds_that_tie_it_to_the_surface_Å": {"Al84": [1.85, 1.86]}, "ligands'_bonds_to_metal_atoms_Å": ["C₂H₅: C102–Al84 1.96", "C₂H₅: C109–Al84 1.96"], "rise_from_its_starting_place_Å": 0.83, "bader_charges_e": {"Al84": 2.45, "C102": -0.67, "C109": -0.7, "sum over the ligands": -1.52}, "gap_eV": {"r²SCAN+rVV10": 2.72, "HSE06-D3(BJ)": 3.52}, "band_edges_from_the_vacuum_eV": {"r²SCAN+rVV10": {"highest_filled": -6.29, "lowest_empty": -3.57}, "HSE06-D3(BJ)": {"highest_filled": -6.91, "lowest_empty": -3.39}}, "dipole_e_Å": -1.14, "positions_Å": "Al84 5.65 -1.16 16.56; O87 6.33 -0.90 14.85; F101 4.13 -2.10 16.12; C102 6.69 -2.40 17.68; C103 6.54 -2.13 19.18; H104 7.75 -2.33 17.40; H105 6.41 -3.44 17.47; H106 6.78 -1.10 19.43; H107 7.19 -2.77 19.79; H108 5.52 -2.31 19.53; C109 5.03 0.54 17.31; C110 3.77 0.32 18.17; H111 5.82 0.95 17.94; H112 4.81 1.31 16.57; H113 2.92 0.00 17.56; H114 3.92 -0.44 18.94; H115 3.46 1.24 18.68"}, {"state": "C₂H₆", "formula": "C₂H₆", "bonded_neighbours_Å": {"H1": "C2 1.09"}, "bader_charges_e": {"H1": -0.02, "C2": 0.06}}, {"state": "HF", "formula": "HF", "bonded_neighbours_Å": {"H1": "F2 0.92"}, "bader_charges_e": {"H1": 0.72, "F2": -0.72}}, {"state": "the surface without its Al atom and 3 F", "formula": "Al₃₅H₆O₅₃F₅", "other_starts_relaxed_by_dft_lie_higher_by_eV": [0.28, 0.71], "bonded_neighbours_Å": {"O84": "Al82 1.69, Al75 1.70", "Al82": "O74 1.68, O84 1.69, O53 1.78, O85 1.92", "Al72": "O74 1.68, O78 1.76, O70 1.80, O59 1.88", "O85": "Al60 1.76, Al51 1.79, Al82 1.92", "Al63": "O77 1.72, O52 1.79, O66 1.80, O48 1.81", "Al60": "O67 1.76, O85 1.76, O47 1.77, O48 1.79", "Al62": "O80 1.75, O67 1.79, O53 1.79, O69 1.83", "Al51": "O85 1.79, O38 1.80, O64 1.82, O59 1.85"}, "gap_eV": {"r²SCAN+rVV10": 4.07, "HSE06-D3(BJ)": 5.1}, "dipole_e_Å": -1.22, "positions_Å": "Al51 5.98 -0.50 11.75; Al60 8.16 1.92 12.06; Al62 6.11 3.45 13.72; Al63 11.06 1.40 13.57; Al72 7.09 -2.19 13.90; Al82 6.81 0.66 14.44; O84 8.17 1.27 15.23; O85 7.17 0.56 12.56"}, {"state": "AlF(C₂H₅)₂", "formula": "AlC₄H₁₀F", "bonded_neighbours_Å": {"Al1": "F2 1.66, C3 1.95, C10 1.95"}, "bader_charges_e": {"Al1": 2.39, "F2": -0.89, "C3": -0.71, "C10": -0.71}, "homo_lumo_gap_eV": {"r²SCAN+rVV10": 5.49, "HSE06-D3(BJ)": 6.07}, "positions_Å": "Al1 7.94 8.82 8.05; F2 7.64 7.51 7.08; C3 8.34 10.51 7.17; C4 8.61 11.69 8.12; H5 7.51 10.75 6.50; H6 9.19 10.36 6.50; H7 7.76 11.89 8.77; H8 8.83 12.61 7.57; H9 9.47 11.50 8.77; C10 7.86 8.53 9.97; C11 7.52 7.10 10.42; H12 7.14 9.24 10.40; H13 8.82 8.84 10.40; H14 8.25 6.38 10.05; H15 6.55 6.79 10.04; H16 7.50 7.01 11.51"}, {"state": "AlF₃", "formula": "AlF₃", "bonded_neighbours_Å": {"Al1": "F4 1.63, F3 1.63, F2 1.63"}, "bader_charges_e": {"Al1": 2.6, "F4": -0.87}}, {"state": "(AlF(C₂H₅)₂)₂", "formula": "Al₂C₈H₂₀F₂", "bonded_neighbours_Å": {"Al1": "F18 1.83, F2 1.83, C10 1.95, C3 1.95", "Al17": "F18 1.83, F2 1.83, C26 1.95, C19 1.95"}, "bader_charges_e": {"Al1": 2.44, "Al17": 2.44, "F18": -0.92, "C26": -0.69}}, {"state": "Zn(C₂H₅)₂", "formula": "ZnC₄H₁₀", "bonded_neighbours_Å": {"Zn1": "C2 1.93, C9 1.93"}, "bader_charges_e": {"Zn1": 0.78, "C9": -0.31}}, {"state": "ZnF(C₂H₅)", "formula": "ZnC₂H₅F", "bonded_neighbours_Å": {"Zn1": "F2 1.74, C3 1.90"}, "bader_charges_e": {"Zn1": 0.99, "F2": -0.72, "C3": -0.27}}]}, "run_times": ["r²SCAN+rVV10 relaxation in our DFT code, with the learned potential PET-MAD choosing the steps, 17 runs (99 to 115 atoms): 34 to 151 s each on 16 vCPUs (AMD EPYC, AMD EPYC 9755, Intel Xeon, Intel Xeon 6975P-C).", "r²SCAN+rVV10 single point in our DFT code, with a search for lower electronic states, 17 runs (99 to 115 atoms): 38 to 191 s each on 16 vCPUs (AMD EPYC, AMD EPYC 9755, Intel Xeon).", "search for low forms with the learned potential PET-MAD and D3(BJ), 7 runs (99 to 115 atoms): 1,219 to 3,803 s each on 16 vCPUs (AMD EPYC, Intel Xeon).", "search for low forms with the learned potential PET-MAD and D3(BJ) (103 atoms): 2,153 s on 32 vCPUs (Intel Xeon).", "rev-vdW-DF2 single point in our DFT code, with a search for lower electronic states, 5 runs (99 to 115 atoms): 43 to 76 s each on 16 vCPUs (AMD EPYC, AMD EPYC 9755, Intel Xeon).", "RPBE single point in our DFT code, with a search for lower electronic states, 5 runs (99 to 115 atoms): 21 to 53 s each on 16 vCPUs (AMD EPYC, AMD EPYC 9755).", "HSE06-D3(BJ) single point in our DFT code, with a search for lower electronic states, 2 runs (99 to 103 atoms): 13 to 14 s each on one H200.", "ωB97M-V single point in our DFT code, with a search for lower electronic states, 2 runs (99 to 103 atoms): 22 to 26 s each on one H200.", "HSE06-D3(BJ) single point in our DFT code, with a search for lower electronic states, 2 runs (109 to 115 atoms): 13 to 14 s each on one H100.", "ωB97M-V single point in our DFT code, with a search for lower electronic states, 2 runs (109 to 115 atoms): 26 to 28 s each on one H100.", "search for a molecule's low forms with the learned potential OrbMol-v2, 7 runs (2 to 31 atoms): 11 to 212 s each on 8 vCPUs (AMD EPYC, Intel Xeon).", "r²SCAN+rVV10 relaxation of a molecule in our DFT code, with the learned potential OrbMol-v2 choosing the steps, 7 runs (2 to 32 atoms): 12 to 97 s each on 16 vCPUs (AMD EPYC).", "r²SCAN+rVV10 single point of a molecule in our DFT code, with a search for lower electronic states, 6 runs (2 to 16 atoms): 29 to 80 s each on 8 vCPUs (AMD EPYC).", "rev-vdW-DF2 single point of a molecule in our DFT code, with a search for lower electronic states, 6 runs (2 to 16 atoms): 18 to 55 s each on 8 vCPUs (AMD EPYC).", "RPBE single point of a molecule in our DFT code, with a search for lower electronic states, 6 runs (2 to 16 atoms): 9 to 28 s each on 8 vCPUs (AMD EPYC).", "HSE06-D3(BJ) single point of a molecule in our DFT code, with a search for lower electronic states, 3 runs (2 to 8 atoms): 19 to 24 s each on 8 vCPUs (AMD EPYC).", "ωB97M-V single point of a molecule in our DFT code, with a search for lower electronic states, 3 runs (2 to 8 atoms): 63 to 66 s each on 8 vCPUs (AMD EPYC).", "HSE06-D3(BJ) single point of a molecule in our DFT code, with a search for lower electronic states, 3 runs (9 to 16 atoms): 10 to 19 s each on one H200.", "ωB97M-V single point of a molecule in our DFT code, with a search for lower electronic states, 3 runs (9 to 16 atoms): 15 to 24 s each on one H200.", "HSE06-D3(BJ) single point in our DFT code, with a search for lower electronic states (99 atoms): 328 s on 16 vCPUs (Intel Xeon).", "ωB97M-V single point in our DFT code, with a search for lower electronic states (99 atoms): 531 s on 16 vCPUs (Intel Xeon).", "r²SCAN+rVV10 single point of a molecule in our DFT code, with a search for lower electronic states (32 atoms): 60 s on 16 vCPUs (AMD EPYC).", "rev-vdW-DF2 single point of a molecule in our DFT code, with a search for lower electronic states (32 atoms): 95 s on 16 vCPUs (Intel Xeon).", "RPBE single point of a molecule in our DFT code, with a search for lower electronic states (32 atoms): 47 s on 16 vCPUs (AMD EPYC 9755).", "HSE06-D3(BJ) single point of a molecule in our DFT code, with a search for lower electronic states (32 atoms): 167 s on 16 vCPUs (AMD EPYC 9755).", "ωB97M-V single point of a molecule in our DFT code, with a search for lower electronic states (32 atoms): 483 s on 16 vCPUs (AMD EPYC 9755)."]}